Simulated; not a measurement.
{"formula": "Ba2Pd3AgGa4", "space_group": "P-4m2", "property": "relaxed structure and formation energy", "method": {"name": "r²SCAN", "program": "dft", "known_error": "On alloys and other crystals with few anions or none in our tests, it missed measured formation enthalpies by 0.05 eV per atom and volumes by 1.5% on average. Its competing phases and elements may have used any of our builds. Put on one zero, their energies agreed within 0.13 meV per atom in nine of ten, but about one magnetic run in fifty ended in another state."}, "notes": ["A learned potential took the relaxation's first steps, and DFT finished it. No distortion of lower symmetry was looked for, except any that an order of spins or orbitals brings, so the crystal may be unstable against one.", "The hull is built from a list of measured and predicted phases of these elements, in the same method. Most of those were relaxed by a learned potential and then loosely by DFT, which in a few left the potential's cell as it was.", "In our tests the cohesive energies of 22 transition metals missed by 0.4 eV per atom on average, and a compound carries its elements' errors in proportion.", "The states at the Fermi level are averaged over about 0.1 eV.", "A label such as Pd1 counts that element's sites, in the structure's order.", "The formation energy is relative to bcc Ba, fcc Pd (ferromagnetic in r²SCAN, unlike the real metal; the moments lower that metal by about 10 meV per Pd atom), fcc Ag and α-Ga.", "Our list of phases has no other structure of this formula, so none was compared."], "structure": {"cell": {"a": 4.592, "c": 10.306}, "sites": [["Ba", "2g", 0, 0.5, 0.2494], ["Pd", "1a", 0, 0, 0], ["Pd", "2g", 0, 0.5, 0.6211], ["Ag", "1b", 0.5, 0.5, 0], ["Ga", "1c", 0.5, 0.5, 0.5], ["Ga", "1d", 0, 0, 0.5], ["Ga", "2g", 0, 0.5, 0.8783]], "relaxed_in": "r²SCAN", "before_relaxation": {"source": "a calculated one from the Alexandria database", "space_group": "P-4m2", "cell": {"a": 4.614, "c": 10.502}, "sites": [["Ba", "2g", 0, 0.5, 0.2502], ["Pd", "1a", 0, 0, 0], ["Pd", "2g", 0, 0.5, 0.6209], ["Ag", "1b", 0.5, 0.5, 0], ["Ga", "1c", 0.5, 0.5, 0.5], ["Ga", "1d", 0, 0, 0.5], ["Ga", "2g", 0, 0.5, 0.8767]]}}, "values": {"formation_energy_eV_per_atom": -0.59, "energy_above_hull_meV_per_atom": 53, "cohesive_energy_eV_per_atom": 3.65, "band_gap_eV": 0.0, "states_at_fermi_level_per_eV_per_atom": 0.54, "unenhanced_sommerfeld_coefficient_mJ_per_K2_per_mol_of_atoms": 1.27, "density_g_per_cm3": 7.49, "volume_Å3_per_atom": 21.73, "magnetic_order": "none", "dimensions_of_bonding": 3, "is_polar": false, "nearest_neighbours_Å": {"Pd–Ga": 2.61, "Ag–Ga": 2.62, "Ba–Pd": 3.45}, "neighbours": {"Ba": "6 Pd (2 at 3.45 and 4 at 3.51 Å), 2 Ag at 3.45 Å and 8 Ga (4 at 3.46 and 4 at 3.50 Å)", "Pd1": "4 Ga at 2.62 Å, 4 Ag at 3.25 Å and 4 Ba at 3.45 Å", "Pd2": "5 Ga (4 at 2.61 and 1 at 2.65 Å) and 4 Ba at 3.51 Å", "Ag": "4 Ga at 2.62 Å, 4 Pd at 3.25 Å and 4 Ba at 3.45 Å", "Ga1 and Ga2": "4 Pd at 2.61 Å, 4 Ga at 3.25 Å and 4 Ba at 3.46 Å", "Ga3": "3 Pd (2 at 2.62 and 1 at 2.65 Å), 2 Ag at 2.62 Å and 4 Ba at 3.50 Å"}, "lowest_mixture_of_other_formulas": [{"formula": "BaPd2Ga2", "space_group": "P2_1/c", "share_of_atoms": 0.75, "formation_energy_eV_per_atom": -0.739, "structure_is_by_analogy": true}, {"formula": "BaAgGa3", "space_group": "Cmcm", "share_of_atoms": 0.143, "formation_energy_eV_per_atom": -0.433, "structure_is_by_analogy": true}, {"formula": "BaAg5", "space_group": "P6/mmm", "share_of_atoms": 0.086, "formation_energy_eV_per_atom": -0.164, "structure_is_from": "the Materials Project"}, {"formula": "BaGa2", "space_group": "P6/mmm", "share_of_atoms": 0.021, "formation_energy_eV_per_atom": -0.577, "structure_is_from": "the Materials Project"}], "energy_above_that_mixture_meV_per_atom": 53}, "notes_on_the_results": {"notes": ["No lower state came from starting with parallel spins."]}, "run_times": {"relaxation_and_ground_state": ["The learned potential PET-MAD, first guess at the structure, which DFT may not use (10 atoms): 15 s on 4 vCPUs (AMD EPYC).", "r²SCAN single point, 5 runs (10 atoms): from 16 s (144 k-points, light settings) to 25 s (384 k-points) on 4 vCPUs (AMD EPYC), summing to 1.8 min.", "r²SCAN relaxation, 2 runs (10 atoms): 14 s (192 k-points, 6 steps) and 21 s (384 k-points, 5 steps) on 16 vCPUs (AMD EPYC).", "r²SCAN single point with band energies (10 atoms, 196 k-points, bands at 121 k-points): 21 s on 16 vCPUs (AMD EPYC).", "Together these used 23 vCPU-minutes."]}}